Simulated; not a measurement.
{"formula": "Lu2O3", "space_group": "Ia-3", "property": "electronic permittivity and Born charges", "method": {"name": "HSE06 perturbation theory, with the ions held, on the structure from r²SCAN", "program": "dft", "known_error": "In our tests of HSE06 on 19 crystals without moments, the electronic permittivity was typically 2% from the measured one, and at worst 35% too low."}, "notes": ["The indices and the reflectance, at normal incidence, hold well below the gap and above the vibrations, and the polarisability is by Clausius and Mossotti's relation.", "Tensors have x along a and y in the plane of a and b, and a Born tensor is that of the atom at its site's listed position, with a row for each direction of the field. An element's sites are numbered in the structure's order.", "The structure's stability wasn't tested in HSE06.", "The remaining notes are on the crystal's structure and ground state.", "The gap in r²SCAN is typically 20 to 30% too narrow, by our tests."], "caution": "The crystal's structure or ground state is in some doubt; see the notes after the results.", "values": {"electronic_permittivity": 3.61, "refractive_index": 1.9, "principal_refractive_indices": [1.901, 1.901, 1.901], "birefringence": 0.0, "reflectance_below_the_gap": 0.096, "electronic_polarisability_Å3_per_formula_unit": 7.72, "electronic_permittivity_tensor": [[3.61, 0, 0], [0, 3.61, 0], [0, 0, 3.61]], "born_charges_e": [{"site": "Lu1", "mean": 3.69, "tensor": [[3.69, -0.46, -0.4], [-0.4, 3.69, -0.46], [-0.46, -0.4, 3.69]]}, {"site": "Lu2", "mean": 3.54, "tensor": [[3.39, 0, 0], [0, 3.44, 0.33], [0, 0.39, 3.79]]}, {"site": "O", "mean": -2.39, "tensor": [[-2.29, 0.03, 0.21], [0.07, -2.23, -0.27], [0.16, -0.16, -2.63]]}]}, "measured": ["The measured refractive index is about 1.91, for light of 1,060 nm, at room temperature, by the prism method, on a polycrystal (Kaminskii et al., Laser Physics Letters, 2008).", "An index that is measured with visible or near-infrared light lies above its long-wavelength limit, and the more so the nearer the light is to the gap.", "Measured: electronic permittivity 4.", "Measured: refractive index 1.9349 (single crystal, at 589.3 nm, small-prism refractometry).", "Measured: refractive index 1.927 (C, at 589 nm)."], "structure": {"cell": {"a": 10.358}, "sites": [["Lu", "8a", 0, 0, 0], ["Lu", "24d", 0.2831, 0, 0.25], ["O", "48e", 0.0975, 0.1417, 0.6298]], "relaxed_in": "r²SCAN", "starting_structure": "a calculated one from the Materials Project"}, "ground_state": {"method": "r²SCAN", "program": "dft", "energy_above_hull_meV_per_atom": 0, "magnetic_order": "none"}, "notes_on_the_results": {"notes": ["The remaining notes are on the crystal's structure and ground state.", "Learned potentials relaxed some other structures of this formula and put them higher, and DFT didn't calculate them, so one may still be lower."]}, "run_times": {"this_property": ["HSE06 single point (40 atoms, 2×2×2 k-mesh): 70 s on 16 vCPUs (AMD EPYC).", "HSE06 DFPT permittivity and Born charges with their ground state (40 atoms, 2×2×2 k-mesh): 6.6 min on 16 vCPUs (AMD EPYC).", "Together these used 2.1 vCPU-hours."]}}